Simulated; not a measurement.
{"material": "amorphous Sn₈₀Ga₂₀ oxide", "family": "amorphous oxide semiconductors", "design": {"base": "Sn", "second": "Ga", "second_percent": 20, "third": null, "third_percent": 0, "fourth": null, "fourth_percent": 0}, "nominal_atomic_percent": {"Ga": 6.9, "O": 65.52, "Sn": 27.59}, "method": "One cell of this glass, which learned potentials quenched from the melt and DFT then relaxed. One cell's values scatter about the glass's. Springs kept the hot anions from pairing. So fast a quench leaves more disorder than a real glass has, and the composition may really crystallise or unmix. VASP then calculated the cells in r²SCAN+rVV10 at one k-point, without spin. A cell counts as relaxed if no force is over 0.15 eV/Å. A learned potential proposes how the ions follow a strain or a field, and directions in which it slides are pinned. That can leave one cell's modulus a fifth too high. The moduli are Voigt's averages, an upper bound. Neighbours are counted within 1.32 times the cation's usual distance to its three nearest anions, and their means are over the cations. The mean bond length averages each kind of bond's median. The formation energy is from the elements' crystals and molecules, whose runs had their own cutoff and k-meshes, with no correction. The electrons' responses are plain r²SCAN's. ε∞ is from our DFT code, by perturbation theory on a 3×3×3 mesh, with the cells as VASP had relaxed them. The ions' part of κ is VASP's, with Born charges from a finite field at one k-point. The spectrum is VASP's, of independent electrons on a 3×3×3 mesh, with the empty bands raised by HSE06's shift. Tauc's line is fitted where α is 30,000 to 200,000 per cm, and no gap is given where it ends well below the cells' lowest transitions. The index is at 633 nm, from our DFT code's ε∞, with that spectrum's dispersion.", "check_against_measurements": {"summary": "Against measurements on dense films and bulk glasses of oxides and oxynitrides, this method's mean error, and its root-mean-square error in a change, were: density 1% low and 5% (45 cases); Young's modulus 18% low and 21% (29 cases); index 1% high and 3% (34 cases); dielectric constant κ 3% low and 37% (76 cases); Tauc gap 13% low and 23% (31 cases, and 1 with no value). Over amorphous materials of all sorts, they were 1% high and 2% for 50 bond lengths, and 1% high and 13% for 53 coordination numbers. No formation energy or thermal conductivity was compared. Those cases had ε∞ from VASP's finite field at one k-point, so the index and κ with our DFT code's ε∞ haven't been compared with measurements.", "properties": {"density": {"bar": "met", "least_change_taken_as_resolved": "12%"}, "Young's modulus": {"bar": "missed, with an error in a change of 21% (23% among films), against a bar of 11% and 64% for predicting no change", "least_change_taken_as_resolved": "26%"}, "refractive index": {"bar": "missed, with an error in a change of 4.1% among films, against a bar of 3.5% and 19% for predicting no change", "least_change_taken_as_resolved": "7%"}, "dielectric constant κ": {"bar": "missed, with an error in a change of 37% (45% among films), against a bar of 15% and 90% for predicting no change", "least_change_taken_as_resolved": "57%"}, "mean bond length": {"bar": "missed, with an error in a change of 2.7% among films, against a bar of 2% and 22% for predicting no change", "least_change_taken_as_resolved": "4%"}, "mean coordination number": {"bar": "missed, with an error in a change of 13% (15% among films), against a bar of 10% and 69% for predicting no change", "least_change_taken_as_resolved": "17%"}}}, "atoms_in_the_cell": {"Ga": 6, "O": 63, "Sn": 27}, "density_g_per_cm3": 6.45, "youngs_modulus_gpa": 99.743, "mean_coordination": 5.697, "mean_bond_length_angstrom": 2.036, "formation_energy_ev_per_atom": -1.776, "static_dielectric_constant": 14.148, "refractive_index": 2.124, "bulk_modulus_gpa": 106.245, "shear_modulus_gpa": 37.12, "electronic_dielectric_constant": 4.288, "hse06_gap_between_levels_at_gamma_ev": 2.366, "failures": [], "structure_from_the_learned_potential": {"cubic_cell_side_angstrom": 10.621, "positions_angstrom": {"Ga": [[5.236, 4.412, 7.307], [7.34, 6.685, 7.202], [6.514, 5.48, 4.411], [4.893, 1.326, 8.104], [9.049, 9.67, 5.902], [3.446, 1.384, 0.079]], "O": [[4.768, 8.837, 4.923], [8.563, 0.723, 6.745], [1.011, 1.906, 3.736], [9.679, 8.975, 0.664], [1.639, 5.086, 0.967], [1.055, 4.446, 9.049], [1.79, 7.885, 1.419], [2.718, 6.78, 4.153], [5.824, 7.646, 7.559], [5.266, 0.947, 0.162], [6.766, 5.174, 8.112], [2.168, 7.27, 6.798], [7.23, 7.639, 0.477], [8.207, 8.716, 3.026], [4.764, 8.442, 9.882], [8.493, 1.77, 2.681], [3.475, 0.929, 4.025], [3.759, 9.152, 7.23], [7.801, 5.884, 5.656], [3.846, 3.342, 10.618], [4.036, 3.022, 5.584], [1.575, 9.048, 8.93], [9.965, 6.53, 1.601], [8.06, 9.734, 9.353], [7.401, 8.87, 5.739], [3.151, 1.155, 8.82], [5.141, 4.721, 3.545], [2.759, 10.151, 0.768], [4.287, 5.859, 0.856], [3.905, 5.317, 8.256], [5.741, 2.927, 8.276], [2.256, 1.898, 1.4], [1.793, 4.051, 5.82], [2.158, 0.043, 6.032], [5.02, 5.526, 5.852], [6.34, 7.025, 3.276], [6.87, 2.906, 5.047], [8.143, 5.146, 3.28], [10.578, 9.237, 6.825], [6.537, 3.812, 0.705], [7.793, 1.931, 10.089], [1.774, 9.188, 3.72], [8.775, 7.558, 7.892], [10.18, 3.421, 1.052], [9.473, 0.105, 4.409], [2.716, 6.979, 9.782], [0.104, 0.507, 9.368], [0.331, 0.084, 1.764], [0.025, 7.035, 9.599], [5.118, 0.788, 6.318], [9.158, 3.056, 8.319], [8.579, 5.431, 10.065], [7.361, 10.54, 1.283], [5.074, 9.045, 1.808], [6.577, 0.286, 4.007], [2.951, 3.916, 3.004], [0.542, 4.984, 3.498], [10.198, 7.274, 4.407], [10.335, 5.661, 6.751], [9.676, 3.415, 5.452], [0.95, 1.934, 7.056], [5.328, 2.285, 2.511], [5.917, 10.478, 8.482]], "Sn": [[0.195, 3.777, 7.286], [6.19, 9.748, 10.42], [2.092, 0.329, 2.707], [7.472, 3.851, 9.424], [8.77, 7.84, 9.873], [3.382, 4.929, 4.736], [10.44, 5.139, 0.067], [8.878, 0.95, 8.726], [5.738, 9.509, 6.683], [2.786, 8.724, 5.378], [4.672, 4.082, 1.746], [0.907, 9.448, 0.172], [6.196, 9.018, 3.512], [1.521, 0.148, 7.916], [0.311, 7.42, 7.615], [3.867, 7.422, 8.217], [8.526, 1.87, 4.814], [0.97, 6.97, 3.01], [9.594, 5.363, 4.773], [3.75, 7.819, 0.875], [9.097, 10.383, 2.363], [8.069, 6.854, 2.183], [5.291, 1.762, 4.511], [6.899, 1.886, 1.337], [2.195, 2.035, 5.376], [1.125, 3.416, 2.271], [2.875, 4.97, 9.973]]}}, "structure_relaxed_by_dft": {"cubic_cell_side_angstrom": 10.604, "positions_angstrom": {"Ga": [[5.218, 4.391, 7.278], [7.324, 6.679, 7.181], [6.509, 5.446, 4.401], [4.89, 1.319, 8.109], [9.044, 9.626, 5.869], [3.438, 1.37, 0.085]], "O": [[4.75, 8.84, 4.912], [8.537, 0.703, 6.722], [0.99, 1.905, 3.747], [9.67, 8.952, 0.667], [1.637, 5.078, 0.97], [1.048, 4.431, 9.033], [1.776, 7.88, 1.416], [2.717, 6.781, 4.126], [5.814, 7.646, 7.557], [5.263, 0.946, 0.153], [6.738, 5.179, 8.107], [2.17, 7.245, 6.773], [7.206, 7.63, 0.455], [8.203, 8.688, 3.007], [4.75, 8.428, 9.879], [8.485, 1.777, 2.676], [3.468, 0.96, 4.016], [3.746, 9.143, 7.231], [7.795, 5.854, 5.651], [3.833, 3.333, 10.596], [4.045, 3.036, 5.617], [1.576, 9.028, 8.912], [9.944, 6.521, 1.597], [8.07, 9.722, 9.349], [7.379, 8.833, 5.7], [3.136, 1.149, 8.806], [5.125, 4.701, 3.537], [2.767, 10.134, 0.77], [4.28, 5.854, 0.867], [3.888, 5.3, 8.233], [5.748, 2.919, 8.274], [2.246, 1.903, 1.404], [1.793, 4.057, 5.821], [2.169, 0.05, 6.016], [5.014, 5.549, 5.838], [6.325, 7.002, 3.276], [6.869, 2.918, 5.035], [8.137, 5.124, 3.266], [10.586, 9.226, 6.802], [6.521, 3.82, 0.703], [7.797, 1.934, 10.083], [1.763, 9.183, 3.714], [8.765, 7.564, 7.862], [10.156, 3.409, 1.044], [9.473, 0.089, 4.387], [2.702, 6.968, 9.768], [0.099, 0.499, 9.347], [0.329, 0.091, 1.757], [0.03, 7.017, 9.574], [5.114, 0.794, 6.311], [9.131, 3.054, 8.292], [8.559, 5.422, 10.046], [7.346, 10.522, 1.29], [5.076, 9.031, 1.822], [6.582, 0.294, 4.021], [2.937, 3.899, 3.013], [0.542, 4.987, 3.501], [10.186, 7.279, 4.423], [10.318, 5.651, 6.742], [9.665, 3.402, 5.441], [0.948, 1.931, 7.047], [5.319, 2.273, 2.509], [5.929, 10.453, 8.473]], "Sn": [[0.19, 3.769, 7.274], [6.187, 9.721, 10.412], [2.082, 0.338, 2.709], [7.448, 3.846, 9.403], [8.761, 7.826, 9.848], [3.373, 4.934, 4.73], [10.421, 5.13, 0.065], [8.856, 0.946, 8.703], [5.73, 9.499, 6.674], [2.778, 8.714, 5.371], [4.655, 4.067, 1.74], [0.91, 9.439, 0.168], [6.205, 8.998, 3.529], [1.519, 0.142, 7.896], [0.321, 7.405, 7.596], [3.866, 7.41, 8.213], [8.516, 1.854, 4.805], [0.959, 6.97, 3.008], [9.58, 5.355, 4.77], [3.744, 7.81, 0.893], [9.082, 10.365, 2.351], [8.038, 6.83, 2.163], [5.286, 1.773, 4.511], [6.891, 1.889, 1.334], [2.195, 2.045, 5.372], [1.109, 3.41, 2.274], [2.865, 4.961, 9.951]]}}, "run_times": ["melt and quench on the learned potential PET-MAD-S 1.6, 5 runs (96 to 104 atoms): 9,675 to 10,191 s each on 4 vCPUs (AMD EPYC).", "melt and quench on the learned potential PET-MAD-S 1.6 (104 atoms): 4,251 s on 16 vCPUs (AMD EPYC).", "r²SCAN response to a field in our DFT code, 4 runs (96 to 104 atoms): 28 to 35 s each on one H100."]}